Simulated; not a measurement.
{"formula": "Hf3Zr2In", "space_group": "Cmmm", "property": "optical response and colour of a metal", "method": {"name": "r²SCAN", "program": "dft", "known_error": "In our tests on 21 metals, its reflectance near 633 nm missed the measured one by 4 percentage points in the median, but by 19 to 28 in copper, TiN and AuAl₂, and in an earlier test by 38 in VN."}, "notes": ["The spectrum is that of independent particles, without local fields or spin–orbit coupling. The free electrons' damping isn't calculated, but taken as 0.1 eV. The transitions between bands are smeared by 0.1 eV, and their lifetimes, which would smooth peaks and dips, are left out.", "A reflectance is a flat surface's at normal incidence, and the colour is that of its mirror reflection in daylight. They and ε are means over polarisations. The film is free-standing and has that mean ε, and the sunlight is AM1.5G. The sphere is far smaller than the wavelength, and a value for a range is a mean over photon energy.", "The lowest plasmon is taken as the first energy at which ε₁ rises through zero with an ε₂ under 2, or under 5 if that zero is sharp. The strongest peak of energy loss can lie far higher. Over 8 eV ε₁ often grazes zero, so the plasmon can be many eV wide, and another zero could have counted. Its energy hasn't been tested against measurement."], "structure": {"cell": {"a": 4.441, "b": 13.658, "c": 4.41}, "sites": [["Hf", "2a", 0, 0, 0], ["Hf", "4i", 0, 0.3333, 0], ["Zr", "4j", 0, 0.1663, 0.5], ["In", "2c", 0.5, 0, 0.5]], "relaxed_in": "r²SCAN", "starting_structure": "a calculated one from the Alexandria database"}, "values": {"unscreened_plasma_energy_of_free_electrons_eV": 3.16, "least_unscreened_plasma_energy_over_polarisations_eV": 2.89, "polarisation_of_plasmon_and_onset": "along c", "lowest_plasmon_eV": 16.61, "interband_onset_eV": null, "reflectance_percent": {"450 nm": 53, "550 nm": 53, "633 nm": 57, "650 nm": 59}, "permittivity_at_633_nm": {"ε1": -4.1, "ε2": 19}, "interband_ε2": {"0.5 eV": 68, "0.75 eV": 55, "1 eV": 48, "1.25 eV": 36, "1.5 eV": 29, "2 eV": 18, "3 eV": 15, "5 eV": 7.6}, "plasmonic_quality_−ε1/ε2_at_633_nm": 0.21, "colour_CIELAB": {"L*": 78, "a*": 3, "b*": 0, "C*": 3}, "sunlight_absorbed_by_an_opaque_piece_percent": 40, "daylight_through_a_10_nm_film_percent": 25, "width_of_hyperbolic_range_eV": 0.0, "absorption_of_a_small_sphere_in_water_um2_per_um3": {"400 to 700 nm": 15, "700 to 1350 nm": 4.5}, "mean_interband_ε2_from_800_to_2500_nm": 45}, "ground_state": {"method": "r²SCAN", "program": "dft", "energy_above_hull_meV_per_atom": 59, "magnetic_order": "none"}, "notes_on_the_results": {"notes": ["The free electrons' plasma energy is 3.16 eV (3.3 along a, 2.9 along b and 3.3 along c). The plasmon is given for light polarised along c, where the crystal conducts best. That polarisation's ε₁ first rises through zero at 0.62 eV, but with an ε₂ of 62 that is too damped to count as a plasmon. The lowest zero that is sharp, or has little loss, is the plasmon at 16.61 eV.", "For light polarised along c, the ε₂ of the transitions between bands is already over 1 at 0.3 eV, the lowest energy that is looked at, so no onset is given. A clear window, in which it stays under 1 just above the plasmon, is looked for only where the plasmon lies under 5 eV.", "At 633 nm, depending on the polarisation, it reflects 61% along a, 58% along b and 52% along c, a contrast of 9 points.", "The absorption of a small sphere of it in water has no strong, clear peak between 0.5 and 5 eV, but rises to 70 μm² per μm³ by 5 eV. The sphere's plasmon needs ε₁ near −3.5 and a small ε₂.", "From 1.97 eV to 2.80 eV, ε₁ is negative for one polarisation and positive for another, and that is the widest of several such stretches. But to count as hyperbolic it has to be larger in size than ε₂ in both, and no such range is 0.05 eV wide. Within that stretch it comes nearest at 2.52 eV, where ε is −2.7 + 16i along a, 2.7 + 18i along b and 1.8 + 18i along c."]}, "run_times": {"this_property": ["r²SCAN single point with independent-particle optics (6 atoms, 480 k-points, 240-point k-mesh for the optics, 123 bands, k·p interpolation between the k-points): 93 s on 4 vCPUs (Intel Xeon)."]}}